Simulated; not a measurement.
{"formula": "C22H24Cl4Cu2N6S2", "space_group": "P-1", "property": "orbital make-up of the electronic states", "method": {"name": "r²SCAN+rVV10, with Löwdin's projections of the states", "program": "our DFT code", "known_error": "In our tests on 61 crystals, our DFT code and VASP agreed within 0.05 eV on a centre and 1 point on a share nine times in ten, but another choice of orbitals often changes a share by 10 to 60% of itself, and typically moves a centre by 0.1 eV, or by 0.3 for an early metal's d and 0.7 for a metal's p."}, "notes": ["Our DFT code projects the states on free atoms' orbitals, made orthogonal by Löwdin's method, and our own script averages over energy, so counts and shares are approximate.", "A shell's centre is the mean energy of the middle 80% of its filled states, over all its element's atoms, and its marks are the means around their 10% and 90% points. Its count includes its share of the bonds, so a formally empty shell has one too.", "What a shell has below the lowest energy that is counted, as in the 2s bands of N, O and F, is left out, so its count can be short.", "Energies are from the valence-band top, and states are counted down to −12 eV. A shell may have gaps between its marks, so its centre is a mean and needn't be a level. Weight in a distant band can pull a mark far out, and the centre too.", "The shares of the highest filled and the lowest empty state are means over any states that are degenerate with them. Those within 0.3 eV can differ, since a flatter band nearby can outweigh that state.", "The rest of the states lies in shells that aren't named, such as most elements' outer s, or in no orbital, as between the atoms. Most metals' empty p shells aren't projected on, so their neighbours' counts and shares take in part of that weight.", "The remaining notes are on the crystal's structure and ground state.", "r²SCAN binds monovalent Cu in halides too weakly against divalent Cu and the metal, by 0.3 to 0.5 eV for each Cu atom in our tests against measurement. So it makes the real CuCl, CuBr and CuI unstable, and halides with less Cu too stable.", "Without a U, the gap in r²SCAN+rVV10 of a compound with moments on an open d shell can be several times too narrow.", "r²SCAN+rVV10 can choose the wrong magnetic order, or give one to a crystal that really has none."], "values": {"filled_shells": {"N 2p": {"electrons_per_atom": 3.5, "centre_eV": -4.62, "lower_mark_eV": -9.1, "upper_mark_eV": -2.4}, "H 1s": {"electrons_per_atom": 0.6, "centre_eV": -6.08, "lower_mark_eV": -9.3, "upper_mark_eV": -3.3}, "Cu 3d": {"electrons_per_atom": 9.3, "centre_eV": -2.29, "lower_mark_eV": -4.0, "upper_mark_eV": -0.6}, "C 2p": {"electrons_per_atom": 2.7, "centre_eV": -5.57, "lower_mark_eV": -9.3, "upper_mark_eV": -2.1}, "S 3p": {"electrons_per_atom": 3.9, "centre_eV": -3.01, "lower_mark_eV": -6.7, "upper_mark_eV": -0.2}, "Cl 3p": {"electrons_per_atom": 5.6, "centre_eV": -1.75, "lower_mark_eV": -3.4, "upper_mark_eV": -0.7}}, "shares_within_0.3_eV_of_the_valence_band_top_percent": {"Cu 3d": 33, "Cl 3p": 25, "S 3p": 21, "N 2p": 9, "C 2p": 4, "H 1s": 2, "the rest": 5}, "shares_within_0.3_eV_of_the_conduction_band_bottom_percent": {"Cu 3d": 53, "Cl 3p": 23, "N 2p": 13, "C 2p": 3, "H 1s": 1, "S 3p": 1, "the rest": 7}, "shares_of_the_highest_filled_state_percent": {"S 3p": 38, "Cu 3d": 37, "Cl 3p": 13, "N 2p": 3, "C 2p": 3, "H 1s": 2, "the rest": 4}, "shares_of_the_lowest_empty_state_percent": {"Cu 3d": 53, "Cl 3p": 23, "N 2p": 12, "C 2p": 3, "H 1s": 1, "S 3p": 1, "the rest": 7}}, "structure": {"cell": {"a": 7.639, "b": 7.867, "c": 11.87, "alpha": 85.9, "beta": 76.42, "gamma": 71.8}, "sites": [["N", "2i", 0.1183, 0.5, 0.2847], ["N", "2i", 0.2567, 0.8927, 0.5781], ["N", "2i", 0.3149, 0.5517, 0.0606], ["H", "2i", 0.0269, 0.293, 0.2495], ["H", "2i", 0.1317, 0.1042, 0.4137], ["H", "2i", 0.1445, 0.8271, 0.413], ["H", "2i", 0.2815, 0.2245, 0.5433], ["H", "2i", 0.2847, 0.943, 0.0359], ["H", "2i", 0.2736, 0.9301, 0.8353], ["H", "2i", 0.3197, 0.5272, 0.5021], ["H", "2i", 0.338, 0.6967, 0.8075], ["H", "2i", 0.304, 0.3062, 1.017], ["H", "2i", 0.3676, 0.7446, 0.3221], ["H", "2i", 0.444, 0.8843, 0.1302], ["H", "2i", 0.5097, 0.814, 0.7614], ["Cu", "2i", 0.0342, 0.6334, 0.1467], ["C", "2i", 0.0947, 0.3377, 0.3072], ["C", "2i", 0.153, 0.234, 0.3983], ["C", "2i", 0.1992, 0.5659, 0.3526], ["C", "2i", 0.2366, 0.3008, 0.47], ["C", "2i", 0.2193, 0.7507, 0.3334], ["C", "2i", 0.2594, 0.4684, 0.4468], ["C", "2i", 0.3046, 0.8618, 0.6646], ["C", "2i", 0.3352, 0.8468, 0.1015], ["C", "2i", 0.3608, 0.823, 0.7738], ["C", "2i", 0.3935, 0.3916, 0.0101], ["C", "2i", 0.4189, 0.6627, 0.051], ["S", "2i", 0.1269, 0.8822, 0.2174], ["Cl", "2i", 0.0261, 0.2362, 0.0226], ["Cl", "2i", 0.2723, 0.3409, 0.7675]], "relaxed_in": "r²SCAN+rVV10", "starting_structure": "a measured one from the Crystallography Open Database"}, "ground_state": {"method": "r²SCAN+rVV10", "program": "our DFT code", "energy_above_hull_meV_per_atom": 264, "magnetic_order": "antiferromagnetic"}, "run_times": {"this_property": ["Our DFT code, r²SCAN+rVV10 single point with density of states (60 atoms, 48 k-points, 320-point k-mesh for the density of states, spin-polarised): 9.8 min on 16 vCPUs (AMD EPYC)."]}}